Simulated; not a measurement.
{"formula": "Ba3V(BO3)3", "space_group": "R-3", "property": "magnetic ground state among collinear orders", "method": {"name": "r²SCAN+U (U = 1 eV on V)", "program": "dft", "known_error": "On oxides and halides with a U in our tests, it told rightly whether a magnet has a net moment or is an antiferromagnet in 158 of 184, missed measured ordered moments by 0.3 μB on average, and gave an order to 10 of 11 that really have none. Its competing phases and elements may have used any of our builds. Put on one zero, their energies agreed within 0.13 meV per atom in nine of ten, but about one magnetic run in fifty ended in another state."}, "notes": ["The moments are spins alone, and a site's is that within a sphere whose radius is about 0.4 of its atom's shortest bond.", "A label such as V1 counts that element's sites, in the structure's order.", "In our tests on oxides, the gap in r²SCAN with a U missed measured ones by 0.5 eV on average, and was about as often too wide as too narrow."], "caution": "Some of these results are doubtful; see the notes after them.", "structure": {"cell": {"a": 12.641, "c": 9.233}, "sites": [["Ba", "18f", 0.0388, 0.4714, 0.3035], ["V", "3a", 0, 0, 0], ["V", "3b", 0, 0, 0.5], ["B", "18f", 0.0532, 0.1794, 0.233], ["O", "18f", 0.014, 0.258, 0.1897], ["O", "18f", 0.0286, 0.8872, 0.1379], ["O", "18f", 0.0461, 0.1503, 0.3791]], "relaxed_in": "r²SCAN+U (U = 1 eV on V)", "starting_structure": "a guess, made by putting other elements into another crystal's structure, and relaxing or resizing it with learned potentials"}, "values": {"magnetic_order": "ferromagnetic", "kind_of_order_is_decided_in_this_method": false, "net_moment_μB_per_formula_unit": 2.0, "magnetisation_T": 0.11, "site_moments_μB": {"V1": 1.62, "V2": 1.54}, "list_of_orders": [{"order": "spins opposed in none of the V1–V2 pairs at 4.62 Å and 2/3 at 7.46 Å", "energy_meV_per_magnetic_atom": 0.0}, {"order": "parallel spins", "energy_meV_per_magnetic_atom": 0}, {"order": "spins opposed in half of the V1–V2 pairs at 4.62 Å and half at 7.46 Å", "energy_meV_per_magnetic_atom": 0.7}, {"order": "spins opposed in all of the V1–V2 pairs at 4.62 Å and 1/3 at 7.46 Å", "energy_meV_per_magnetic_atom": 1.5}]}, "ground_state": {"method": "r²SCAN+U", "program": "dft", "energy_above_hull_meV_per_atom": 0}, "notes_on_the_results": {"notes": ["By their coarse meshes of k-points, the list's energies can be several meV off.", "The magnetic order is undecided, since the lowest states are too close to rank with confidence. One of them has opposed spins and no net moment, and the values are for another.", "This is the lowest state found from six collinear starts. The list's distances and energies, per V, are from rougher runs with fewer k-points, on the structure relaxed from parallel spins. With the full k-points, and relaxed only where that promised a gain, the best other state lies within 0.1 meV per V of it. In the rougher runs, an opposed order at +1.5 meV per V has a gap in r²SCAN+U that is 0.12 eV wider than parallel spins'. The list leaves out further states, from +1.5 up.", "The electrons with a U may settle in several states, and this is the lowest that a search found in this cell."]}}